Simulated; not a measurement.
{"material": "amorphous SiO₂/largely crystalline HfO₂ with an oxide layer of 75% Al and 25% Ho", "family": "dipole layers between amorphous silica and largely crystalline hafnia", "design": {"dopant": "Al", "codopant": "Ho", "share": 25}, "added_cations_1e14_per_cm2": {"Al": 5.44, "Ho": 1.81}, "method": "Learned potentials made this structure. NEP89 quenched the two films, and PET-MAD relaxed them, and then, with every mass set to 25 u, melted the middle of the stack at 5000 K, held it at 3200 K for 4.5 ps, cooled it to 1400 K in 9 ps and then to 100 K, and relaxed it. r²SCAN in our DFT code at 500 eV (PAW, Γ point, dipole correction) then relaxed it for up to 12 steps, towards 0.12 eV/Å. Atoms tagged 0 stayed where the potentials put them, and those tagged 2 moved as one body. The undoped stacks' and crystalline oxides' values were calculated beforehand in our DFT code, with the same PAW files. A threshold shift is the vacuum step of a blank, which is the same stack with a layer of HfO₂, less this stack's. The learned potential is poor for open 4f shells, so it melted Y in place of Ho, and only the DFT relaxation tells the two apart. There Ho is trivalent, with its 4f electrons held in the core, so their levels are left out of the gap.", "check_against_measurements": "This method missed its check: for six elements, differences between mean shifts were 0.32 V off, where 0.25 was allowed and predicting no change gives 0.44. That supports a large change's direction, and not its size. The other quantities are unchecked. Measured with Al alone, in other stacks: +40 mV for each 10¹⁴/cm² (Suarez-Segovia et al., IEEE Electron Device Letters), and +0.12 V for 0.56 nm of its oxide (Zheng et al., IEEE Transactions on Electron Devices, 2022). No measured shift was compared for Ho.", "limits": "There is no silicon channel, gate metal or fixed charge, and the layer was put at the interface by hand. The potentials have no explicit long-range electrostatics. PET-MAD's energies favour large dipoles more than r²SCAN's do, so it probably exaggerates differences between layers. The slab's free faces can set its gap. The melt's height is fixed by an assumed volume for each oxide, which the added thickness mostly repeats.", "note": "This is one small glass. Its step scatters from glass to glass by 0.6 to 1.2 V, depending on the layer, so only the mean of many is a prediction. A state's shares are as our DFT code divides it among the atoms, and another division would give other shares.", "caution": "Some of these results are doubtful; see the notes after them.", "zero_of_the_shifts": "The blank only adds HfO₂ to HfO₂, which should shift nothing, yet its vacuum step lies 0.26 ± 0.05 V from that of the stack with no layer, for an unknown cause. So the zero of these shifts is unsure by about that much, and those from the blank were mostly more negative than the measured ones.", "threshold_shift_of_all_cells_V": {"mean": 0.084, "standard_error": 0.072, "cells": 127, "mean_from_the_stack_with_no_layer": 0.348}, "r2SCAN": {"vacuum_step_hafnia_less_silica_eV": -0.682, "slab_gap_eV": 4.218, "highest_filled_state_shares": {"O": 0.96, "Si": 0.0, "Hf": 0.04, "Al": 0.0, "Ho": 0.0}, "lowest_empty_state_shares": {"O": 0.63, "Si": 0.16, "Hf": 0.03, "Al": 0.11, "Ho": 0.06}, "threshold_shift_V": -0.294, "largest_force_left_eV_per_angstrom": 0.074, "dopants": {"Al": {"effective_coordination_number": 4.12, "oxygen_bond_angstrom": 1.793, "share_of_its_oxygens_on_Si": 0.39, "share_of_its_oxygens_on_Hf": 0.65}, "Ho": {"effective_coordination_number": 4.75, "oxygen_bond_angstrom": 2.249, "share_of_its_oxygens_on_Si": 0.78, "share_of_its_oxygens_on_Hf": 0.44}}, "Si_O_Si_bridges": 41, "oxygens_on_one_Si": 14, "O_O_bonds": 0}, "structure_from_the_learned_potentials": {"cell_angstrom": [10.5, 10.5, 29.0], "elements": "O O O O O O Si O Si Si Si O O O O O Si Si Si O O O O O O Si Si Si O O O Si O O O O Si O O O O Si O O O O Si Si O O Si Si O O Si O O O O O Si Si Si Si O O O Si O O O Si O O Hf O O Hf O Hf O O O Hf O Hf O O O O Hf O Hf Hf Hf Hf O O O O O O Hf O O O Hf O Hf O O O O Hf O O Hf Hf O O O Hf O O Hf O Hf O O O Hf Hf O O O Hf Hf O O O O Hf O O Al O O O Al Al O O Al Al O O O O Ho Ho O O Al O", "tags": "10111001101101000101001001100010000101111001000010001111001111100101010121112212222122111221211121121122211112112222121221122112211122122111222111111111111111111111", "positions_angstrom": [[7.93, 2.524, 10.214], [5.072, 6.774, 6.639], [4.503, 7.033, 10.053], [8.994, 6.267, 12.754], [1.232, 7.914, 12.099], [7.881, 7.636, 6.302], [1.552, 8.604, 6.644], [5.95, 8.685, 11.18], [3.294, 5.899, 9.812], [4.148, 9.952, 6.477], [0.342, 2.293, 15.265], [1.683, 6.319, 9.825], [2.979, 3.093, 6.546], [3.333, 2.604, 12.347], [3.766, 5.393, 8.369], [9.77, 1.144, 8.734], [4.413, 2.364, 6.778], [7.309, 1.448, 11.302], [8.202, 1.289, 9.138], [3.628, 4.628, 10.744], [1.189, 4.68, 8.128], [5.832, 3.13, 6.47], [4.195, 10.472, 12.818], [2.469, 7.542, 7.509], [9.342, 5.638, 5.581], [0.122, 8.844, 11.336], [4.242, 1.313, 11.907], [9.357, 4.074, 6.028], [6.7, 7.83, 8.494], [0.802, 9.751, 7.508], [9.483, 7.886, 10.711], [0.252, 5.694, 8.989], [4.373, 0.968, 5.93], [9.897, 6.681, 7.989], [2.63, 5.498, 6.046], [7.26, 6.488, 10.658], [3.447, 0.871, 8.931], [8.836, 1.133, 16.632], [0.648, 9.856, 10.163], [4.666, 4.675, 13.212], [6.678, 8.686, 15.884], [7.42, 2.819, 6.75], [1.883, 1.278, 8.748], [2.144, 5.292, 12.671], [0.444, 3.66, 5.94], [4.423, 2.023, 8.366], [1.805, 4.212, 6.671], [0.62, 0.262, 8.747], [9.885, 9.663, 12.551], [3.784, 10.035, 8.07], [9.432, 7.019, 6.449], [6.34, 7.835, 6.916], [4.164, 7.696, 15.997], [9.734, 5.356, 10.222], [6.112, 7.504, 10.043], [1.766, 6.874, 14.521], [8.34, 2.939, 5.342], [7.462, 1.465, 7.683], [3.692, 7.581, 12.737], [3.734, 0.655, 10.493], [3.448, 4.268, 12.302], [8.842, 6.43, 11.124], [2.24, 6.955, 12.974], [3.541, 6.37, 7.094], [8.438, 3.956, 7.426], [7.554, 0.204, 10.186], [2.795, 9.296, 5.772], [5.729, 7.39, 16.176], [5.598, 9.187, 6.352], [0.914, 1.284, 16.449], [0.24, 7.899, 5.905], [9.265, 0.353, 13.466], [7.728, 3.119, 21.64], [8.893, 8.373, 20.016], [10.335, 5.136, 18.456], [3.535, 1.434, 15.948], [7.728, 10.12, 21.641], [3.89, 1.365, 22.137], [1.14, 1.467, 19.823], [1.224, 6.614, 23.232], [7.772, 1.367, 23.598], [10.256, 6.616, 21.839], [10.255, 3.116, 21.841], [7.424, 3.219, 19.551], [2.519, 4.865, 23.609], [1.224, 3.114, 23.233], [8.919, 4.831, 20.031], [6.302, 8.4, 19.593], [8.838, 1.403, 19.886], [7.771, 4.867, 23.596], [6.479, 3.114, 23.227], [4.249, 4.535, 15.966], [9.142, 4.865, 22.125], [2.225, 3.206, 19.594], [4.79, 1.426, 17.972], [7.48, 9.94, 19.598], [0.078, 1.365, 23.653], [8.88, 6.608, 18.045], [6.338, 1.158, 19.304], [5.332, 1.364, 23.658], [8.367, 10.05, 14.572], [6.254, 6.45, 14.897], [1.225, 10.114, 23.233], [0.078, 4.866, 23.655], [2.478, 6.618, 21.651], [0.418, 10.017, 18.511], [7.571, 2.718, 16.376], [8.647, 3.424, 17.975], [2.235, 10.21, 19.584], [10.254, 10.114, 21.842], [6.307, 0.974, 16.54], [3.415, 3.135, 17.875], [5.002, 10.115, 21.846], [6.478, 6.614, 23.226], [2.519, 1.368, 23.61], [5.331, 8.364, 23.658], [4.765, 4.943, 18.234], [9.142, 1.365, 22.125], [3.675, 1.396, 19.925], [2.477, 3.119, 21.65], [7.729, 6.618, 21.64], [7.457, 6.764, 19.486], [3.817, 4.614, 20.015], [2.519, 8.367, 23.607], [3.891, 8.364, 22.136], [6.022, 6.522, 17.548], [9.984, 8.323, 17.584], [5.332, 4.864, 23.658], [7.771, 8.366, 23.595], [3.01, 8.36, 20.017], [2.315, 7.167, 16.546], [10.164, 1.47, 18.32], [0.077, 8.363, 23.655], [5.003, 3.114, 21.846], [0.875, 5.576, 16.656], [6.479, 10.113, 23.227], [9.142, 8.364, 22.125], [6.374, 4.996, 19.604], [3.344, 10.4, 17.898], [1.57, 9.018, 16.369], [5.003, 6.614, 21.844], [3.89, 4.864, 22.137], [2.477, 10.121, 21.651], [0.644, 3.264, 18.22], [4.522, 8.93, 12.116], [9.609, 7.481, 15.632], [10.461, 1.28, 14.034], [8.234, 1.262, 12.605], [7.595, 10.26, 16.257], [2.282, 6.712, 19.703], [0.92, 7.277, 18.531], [9.616, 3.372, 15.402], [5.507, 4.817, 14.699], [3.106, 3.151, 16.034], [1.618, 3.33, 15.027], [6.043, 3.228, 17.818], [3.256, 6.314, 18.171], [1.31, 5.11, 19.805], [0.1, 5.35, 14.722], [8.092, 7.781, 14.255], [5.798, 1.767, 11.734], [6.807, 3.707, 14.919], [2.335, 0.156, 16.445], [8.286, 9.5, 17.75]]}, "structure_after_r2SCAN": {"cell_angstrom": [10.5, 10.5, 29.0], "elements": "O O O O O O Si O Si Si Si O O O O O Si Si Si O O O O O O Si Si Si O O O Si O O O O Si O O O O Si O O O O Si Si O O Si Si O O Si O O O O O Si Si Si Si O O O Si O O O Si O O Hf O O Hf O Hf O O O Hf O Hf O O O O Hf O Hf Hf Hf Hf O O O O O O Hf O O O Hf O Hf O O O O Hf O O Hf Hf O O O Hf O O Hf O Hf O O O Hf Hf O O O Hf Hf O O O O Hf O O Al O O O Al Al O O Al Al O O O O Ho Ho O O Al O", "tags": "10111001101101000101001001100010000101111001000010001111001111100101010121112212222122111221211121121122211112112222121221122112211122122111222111111111111111111111", "positions_angstrom": [[7.915, 2.565, 10.154], [5.072, 6.774, 6.639], [4.491, 7.0, 10.048], [8.957, 6.313, 12.691], [1.132, 7.916, 12.02], [7.881, 7.636, 6.302], [1.552, 8.604, 6.644], [5.944, 8.657, 11.179], [3.266, 5.889, 9.797], [4.148, 9.952, 6.477], [0.272, 2.395, 15.055], [1.666, 6.34, 9.795], [2.979, 3.093, 6.546], [3.279, 2.606, 12.328], [3.766, 5.393, 8.369], [9.77, 1.144, 8.734], [4.413, 2.364, 6.778], [7.257, 1.532, 11.258], [8.202, 1.289, 9.138], [3.53, 4.544, 10.634], [1.189, 4.68, 8.128], [5.832, 3.13, 6.47], [4.248, 10.504, 12.814], [2.469, 7.542, 7.509], [9.342, 5.638, 5.581], [0.046, 8.845, 11.259], [4.22, 1.339, 11.897], [9.357, 4.074, 6.028], [6.7, 7.83, 8.494], [0.802, 9.751, 7.508], [9.416, 7.889, 10.611], [0.252, 5.694, 8.989], [4.373, 0.968, 5.93], [9.897, 6.681, 7.989], [2.63, 5.498, 6.046], [7.227, 6.441, 10.615], [3.447, 0.871, 8.931], [8.72, 1.227, 16.406], [0.645, 9.842, 10.121], [4.632, 4.751, 13.016], [6.539, 8.803, 15.662], [7.42, 2.819, 6.75], [1.883, 1.278, 8.748], [2.098, 5.324, 12.534], [0.444, 3.66, 5.94], [4.423, 2.023, 8.366], [1.805, 4.212, 6.671], [0.62, 0.262, 8.747], [9.783, 9.709, 12.41], [3.784, 10.035, 8.07], [9.432, 7.019, 6.449], [6.34, 7.835, 6.916], [4.022, 7.818, 15.792], [9.718, 5.343, 10.197], [6.09, 7.477, 10.037], [1.665, 6.883, 14.384], [8.34, 2.939, 5.342], [7.462, 1.465, 7.683], [3.603, 7.64, 12.638], [3.72, 0.644, 10.492], [3.377, 4.268, 12.207], [8.808, 6.43, 11.066], [2.169, 6.97, 12.859], [3.541, 6.37, 7.094], [8.438, 3.956, 7.426], [7.515, 0.244, 10.19], [2.795, 9.296, 5.772], [5.586, 7.513, 15.959], [5.598, 9.187, 6.352], [0.83, 1.407, 16.258], [0.24, 7.899, 5.905], [9.214, 0.404, 13.346], [7.576, 3.223, 21.393], [8.762, 8.476, 19.752], [10.194, 5.219, 18.245], [3.427, 1.544, 15.696], [7.576, 10.224, 21.393], [3.737, 1.469, 21.89], [1.013, 1.563, 19.588], [1.072, 6.718, 22.985], [7.62, 1.471, 23.35], [10.104, 6.72, 21.591], [10.103, 3.22, 21.593], [7.28, 3.32, 19.312], [2.367, 4.969, 23.361], [1.072, 3.218, 22.986], [8.767, 4.926, 19.796], [6.158, 8.505, 19.367], [8.695, 1.507, 19.648], [7.619, 4.971, 23.348], [6.327, 3.218, 22.98], [4.161, 4.64, 15.74], [8.99, 4.969, 21.878], [2.091, 3.31, 19.35], [4.652, 1.532, 17.727], [7.326, 10.045, 19.364], [-0.074, 1.469, 23.406], [8.738, 6.694, 17.831], [6.2, 1.252, 19.055], [5.18, 1.468, 23.411], [8.303, 10.084, 14.418], [6.133, 6.585, 14.679], [1.073, 10.218, 22.986], [-0.075, 4.97, 23.407], [2.326, 6.722, 21.404], [0.283, 10.108, 18.291], [7.459, 2.814, 16.152], [8.505, 3.538, 17.738], [2.111, 10.314, 19.336], [10.102, 10.218, 21.594], [6.183, 1.078, 16.291], [3.276, 3.241, 17.62], [4.85, 10.219, 21.598], [6.326, 6.718, 22.979], [2.367, 1.472, 23.362], [5.179, 8.468, 23.411], [4.637, 5.044, 18.0], [8.99, 1.469, 21.878], [3.543, 1.499, 19.67], [2.325, 3.223, 21.402], [7.577, 6.722, 21.393], [7.302, 6.862, 19.253], [3.688, 4.696, 19.769], [2.367, 8.471, 23.36], [3.739, 8.468, 21.888], [5.888, 6.635, 17.316], [9.82, 8.417, 17.411], [5.179, 4.968, 23.411], [7.619, 8.47, 23.347], [2.884, 8.464, 19.768], [2.17, 7.286, 16.363], [10.039, 1.56, 18.104], [-0.075, 8.467, 23.408], [4.85, 3.218, 21.598], [0.739, 5.661, 16.48], [6.327, 10.217, 22.98], [8.99, 8.468, 21.877], [6.233, 5.096, 19.365], [3.22, 10.498, 17.644], [1.449, 9.138, 16.114], [4.851, 6.718, 21.596], [3.737, 4.968, 21.889], [2.325, 10.225, 21.404], [0.496, 3.362, 18.011], [4.518, 8.958, 12.106], [9.471, 7.521, 15.442], [10.438, 1.323, 13.853], [8.174, 1.365, 12.559], [7.467, 10.366, 16.044], [2.15, 6.818, 19.474], [0.802, 7.406, 18.308], [9.533, 3.446, 15.187], [5.441, 4.936, 14.51], [3.009, 3.261, 15.791], [1.528, 3.441, 14.793], [5.907, 3.32, 17.586], [3.127, 6.41, 17.956], [1.184, 5.22, 19.567], [-0.077, 5.464, 14.578], [7.967, 7.866, 14.094], [5.745, 1.858, 11.659], [6.762, 3.862, 14.709], [2.23, 0.256, 16.188], [8.139, 9.603, 17.522]]}, "notes_on_the_results": {"known_limit": "Where our DFT code holds a lanthanide's 4f shell in the core, it uses pslibrary's PAW files with an added f projector. That projector was set by agreement with VASP, so a repeat in VASP isn't wholly independent. "}, "run_times": ["melt and quench of 2 cells with the learned potential PET-MAD, 64 runs (164 atoms): 3,241 to 6,886 s each on 4 vCPUs (AMD EPYC, Intel Xeon).", "r²SCAN relaxation in our DFT code, 128 runs (164 atoms): 120 to 968 s each on 16 vCPUs (AMD EPYC, Intel Xeon).", "HSE06 single point in our DFT code, 4 runs (164 atoms): 566 to 756 s each on 16 vCPUs (AMD EPYC, Intel Xeon)."]}